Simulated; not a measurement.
{"formula": "ZrNiRhAu", "space_group": "Pmmm", "property": "plasma frequency and Fermi velocity", "method": {"name": "r²SCAN", "program": "The DFT code and BoltzTraP2 26.3.1", "known_error": "In our tests on 28 metals, its plasma frequencies missed the measured ones by 13% in the median and were mostly too high, most of all in the magnets Fe and FeSn, at 1.7 and 2.6 times the measured."}, "notes": ["BoltzTraP2 interpolated the bands from 510 irreducible k-points. The sums over the Fermi surface are at 300 K, without spin–orbit coupling. The plasma frequency is Drude's, unscreened. All electrons are taken to have one mean free path λ, which isn't calculated. Correlations that make electrons heavier are left out."], "values": {"plasma_frequency_eV": 2.6, "rms_fermi_velocity_1e5_m_per_s": 5.18, "resistivity_times_mean_free_path_1e-16_ohm_m2": 45.7, "lowest_plasma_frequency_eV": 2.42, "highest_plasma_frequency_eV": 2.8, "resistivity_times_mean_free_path_along_best_axis_1e-16_ohm_m2": 41.4, "resistivity_times_mean_free_path_along_worst_axis_1e-16_ohm_m2": 50.3}, "structure": {"cell": {"a": 3.732, "b": 3.929, "c": 4.172}, "sites": [["Zr", "1a", 0, 0, 0], ["Ni", "1d", 0.5, 0, 0.5], ["Rh", "1f", 0.5, 0.5, 0], ["Au", "1g", 0, 0.5, 0.5]], "relaxed_in": "r²SCAN", "starting_structure": "a calculated one from the Alexandria database"}, "ground_state": {"method": "r²SCAN", "program": "dft", "energy_above_hull_meV_per_atom": 21, "magnetic_order": "none"}, "notes_on_the_results": {"notes": ["The plasma frequency is 2.80 eV along c, 2.57 along b and 2.42 along a, with a root mean square of 2.60. On their own k-mesh, these sums have 0.15 states per eV and atom at the Fermi level.", "The resistivity times λ is 41.4 × 10⁻¹⁶ Ω m² along c, 46.3 along b and 50.3 along a, with a harmonic mean of 45.7."]}, "run_times": {"this_property": ["r²SCAN single point with band energies, 3 runs (4 atoms, 720 k-points): from 9 s (bands at 205 k-points) to 21 s (bands at 510 k-points) on 4 vCPUs (AMD EPYC), summing to 41 s.", "BoltzTraP2, band interpolation and Boltzmann transport, 2 runs (4 atoms, 4 bands): 9 s (205 irreducible k-points) and 10 s (510 irreducible k-points) on 4 vCPUs (Intel Xeon).", "Together these used 4.0 vCPU-minutes."]}}